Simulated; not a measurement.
{"formula": "Y2(SO4)3", "space_group": "R-3c", "property": "Seebeck coefficient against doping and temperature", "of": {"carriers": "holes"}, "method": {"name": "Boltzmann equation at a constant relaxation time, on r²SCAN's bands with spin–orbit coupling", "program": "The DFT code and BoltzTraP2 26.3.1", "known_error": "In our only tests with gaps over 1 eV in r²SCAN, on three oxides and TiCoSb, whose gaps reach 2.2 eV, it fell short of all 14 measured coefficients, typically by a third."}, "notes": ["BoltzTraP2 interpolated the bands from 36 k-points that symmetry leaves distinct, and misses further points near the edges by about 6 meV.", "Each mass is that of one parabolic band with as many holes and the same conductivity or Seebeck coefficient.", "The values without an axis are for grains of all orientations side by side.", "While one sign of carrier conducts, the coefficient depends on how the relaxation time changes with energy, and not on its length. The second set of values has scattering in proportion to the density of states, which in doped crystals missed measurements by more, nearly always falling short, and sometimes had the wrong sign.", "Doping only moves the Fermi level in the static crystal's bands, which is crude at 10²¹ per cm³. Phonon drag and polarons are left out, and whether the crystal can be so doped or so heated isn't calculated.", "The remaining notes are on the crystal's structure and ground state.", "The gap in r²SCAN is typically 20 to 30% too narrow, by our tests."], "caution": "Some of these results are doubtful; see the notes after them.", "values": {"net_doping_per_cm3": [1e+18, 1e+19, 1e+20, 1e+21], "seebeck_coefficient_microvolt_per_K": {"300 K": [762, 564, 367, 174], "600 K": [829, 631, 432, 235], "900 K": [864, 666, 468, 269]}, "seebeck_coefficient_with_scattering_by_density_of_states_microvolt_per_K": {"300 K": [668, 470, 276, 113], "600 K": [782, 584, 386, 196], "900 K": [836, 638, 440, 245]}, "seebeck_coefficient_by_axis_microvolt_per_K": {"a": {"300 K": [748, 550, 353, 165], "600 K": [826, 628, 430, 234], "900 K": [865, 666, 468, 270]}, "c": {"300 K": [785, 586, 388, 188], "600 K": [833, 634, 436, 237], "900 K": [864, 665, 467, 268]}}, "conductivity_over_relaxation_time_1e18_per_ohm_m_s": {"300 K": [0.0027, 0.027, 0.27, 2.4], "600 K": [0.0016, 0.016, 0.16, 1.5], "900 K": [0.0012, 0.012, 0.12, 1.1]}, "conductivity_over_relaxation_time_by_axis_1e18_per_ohm_m_s": {"a": {"300 K": [0.0026, 0.026, 0.25, 2.1], "600 K": [0.0014, 0.014, 0.14, 1.3], "900 K": [0.001, 0.01, 0.1, 0.97]}, "c": {"300 K": [0.0031, 0.031, 0.31, 2.9], "600 K": [0.002, 0.02, 0.2, 1.9], "900 K": [0.0015, 0.015, 0.15, 1.4]}}, "fermi_level_below_the_valence_band_top_eV": {"300 K": [-0.17, -0.11, -0.05, 0.02], "600 K": [-0.4, -0.28, -0.16, -0.04], "900 K": [-0.65, -0.47, -0.29, -0.11]}, "conductivity_mass_in_electron_masses": {"300 K": [10, 10, 10, 12], "600 K": [17, 17, 17, 19], "900 K": [24, 24, 24, 25]}, "seebeck_mass_in_electron_masses": {"300 K": [8.0, 8.0, 8.0, 7.7], "600 K": [6.7, 6.7, 6.7, 6.5], "900 K": [5.9, 5.9, 5.9, 5.7]}, "highest_power_factor_over_relaxation_time_1e10_W_per_m_K2_s": {"300 K": 7.2, "600 K": 8.3, "900 K": 8.1}, "doping_at_that_power_factor_per_cm3": {"300 K": 9e+20, "600 K": 1e+21, "900 K": 1e+21}, "seebeck_coefficient_at_that_power_factor_microvolt_per_K": {"300 K": 187, "600 K": 235, "900 K": 269}, "gap_of_these_bands_eV": 6.58}, "structure": {"cell": {"a": 9.215, "c": 23.733}, "sites": [["Y", "12c", 0, 0, 0.1433], ["S", "18e", 0.2844, 0, 0.25], ["O", "36f", 0.0278, 0.207, 0.2], ["O", "36f", 0.0308, 0.2158, 0.908]], "relaxed_in": "r²SCAN", "starting_structure": "a calculated one from the Materials Cloud three-dimensional crystals database, as copied in the data set Massive Atomic Diversity"}, "ground_state": {"method": "r²SCAN", "program": "dft", "energy_above_hull_meV_per_atom": 0, "magnetic_order": "none"}, "notes_on_the_results": {"notes": ["The holes are so heavy that they may hop rather than move in bands, which the calculation assumes.", "The bands have a gap of 6.58 eV, against a gap of 6.58 eV without spin–orbit coupling.", "Within 0.3 eV of their top, the valence bands have maxima at Γ (one valley), at Γ (one valley, 0.04 eV lower), at Γ (one valley, 0.05 eV lower), at a point near k = (0, 0, 1.06) (2 valleys, 0.14 eV lower) and further off at other points. Here k is in the reciprocal axes of the conventional cell. Valleys with a barrier of under 15 meV between them count as one.", "The highest power factor is sought among the dopings of 10¹⁷ to 10²¹ per cm³ that give the coefficient the carriers' own sign, and leave the Fermi level within 0.5 eV of the gap. At 600 and 900 K it is still rising at one of those limits."]}, "run_times": {"this_property": ["r²SCAN+SOC single point with band energies, 3 runs (34 atoms, 16 k-points): from 10 s (bands at 3 k-points) to 66 s (bands at 52 k-points) on 16 vCPUs (AMD EPYC), summing to 94 s.", "BoltzTraP2, band interpolation and Boltzmann transport (34 atoms, 32 bands, 36 irreducible k-points): 6 s on 4 vCPUs (AMD EPYC).", "BoltzTraP2, band interpolation and search for valleys (34 atoms, 32 bands, 36 irreducible k-points): 3 s on 4 vCPUs (AMD EPYC).", "Together these used 26 vCPU-minutes."]}}